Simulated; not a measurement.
{"formula": "EuZnH4", "space_group": "Pnma", "property": "refractive index and optical absorption", "method": {"name": "r²SCAN by independent particles, moved to HSE06's gap, without excitons, local fields, phonons or spin–orbit coupling", "program": "dft", "known_error": "We have no test on magnets, and in our tests on 54 other crystals with direct gaps over 1.2 eV, it missed the refractive index measured below the gap by 3% on average."}, "notes": ["The onsets share the error of HSE06's gap. In our tests on three rock-salt chalcogenides of divalent europium, HSE06's gap was 1 to 1.5 eV narrower than the measured one, and we have no test on its other compounds.", "Coordinates of k are in the reciprocal axes of the conventional cell.", "The remaining notes are on the crystal's structure and ground state.", "r²SCAN can make the volume of a compound of divalent Eu 5% too small.", "r²SCAN puts europium's filled 4f states too high, so the real gap may be much wider than r²SCAN's.", "r²SCAN can choose the wrong magnetic order, or give one to a crystal that really has none."], "caution": "Some of these results are doubtful; see the notes after them.", "values": {"refractive_index_at_long_wavelengths": 2.42, "electronic_permittivity": 5.84, "refractive_index_at_589_nm": 2.98, "refractive_index_at_589_nm_by_polarisation": {"along a": 3.01, "along b": 3.07, "along c": 2.86}, "birefringence_at_long_wavelengths": 0.063, "birefringence_at_589_nm": 0.204, "abbe_number": null, "onset_of_direct_absorption_at_1_per_μm_eV": 1.87, "onset_above_band_gap_eV": 0.01, "onset_of_direct_absorption_at_10_per_μm_eV": 1.97, "direct_absorption_at_589_nm_per_μm": 21, "efficiency_of_an_ideal_solar_cell_0.5_μm_thick_by_direct_absorption_percent": 25.3}, "structure": {"cell": {"a": 8.299, "b": 4.899, "c": 6.545}, "sites": [["Eu", "4c", 0.1862, 0.25, 0.1524], ["Zn", "4c", 0.0509, 0.25, 0.6816], ["H", "4c", 0.1962, 0.25, 0.5174], ["H", "4c", 0.3604, 0.25, 0.8645], ["H", "8d", 0.0838, 0.5144, 0.8317]], "relaxed_in": "r²SCAN", "starting_structure": "a guess, made by putting other elements into another crystal's structure, and relaxing or resizing it with learned potentials"}, "ground_state": {"method": "r²SCAN", "program": "dft", "energy_above_hull_meV_per_atom": 0, "magnetic_order": "ferromagnetic"}, "notes_on_the_results": {"notes": ["Every transition is moved up by 1.44 eV, which makes the least direct gap 1.87 eV, as in HSE06. That is also its band gap, to within 0.02 eV.", "The transition across r²SCAN's least direct gap, at a point near k = (0, 0, 0.22), is weak: its Kane energy 2|p|²/m is 0.09 eV, as a mean over polarisations (0.00 along a, 0.00 along b and 0.27 along c). No transition at that point up to 3.0 eV higher has a mean Kane energy of 1 eV.", "The polarisations' onsets lie close together: their spread, from where one reaches 1 per μm to where all do, is 0.02 eV.", "Up to 9 eV, the mean ε₂, smoothed by 0.1 eV, has peaks of 5.1 at 2.2 eV and 6.7 at 6.8 eV.", "Light of 589 nm lies above the direct gap, so the index there is the real part of a complex one, which we haven't tested and which can change fast with the wavelength. The mean index doesn't rise from 656 nm to 486, where it is 3.23 and 2.36, so it has no Abbe number.", "Sunlight (AM1.5G) offers 18.0 mA/cm² above the band gap of 1.86 eV, of which a film 500 nm thick on a mirror, with no reflection at its front, absorbs 17.6. With only the radiative loss of a perfect absorber with that gap, a film's efficiency would be 25.3%. That is as uncertain as the absorption near the edge.", "The shift exceeds the gap that it corrects, so the strength of the absorption near the edge is uncertain. Where that absorption is strong, the index is uncertain too, even at long wavelengths. In a magnet one shift for all transitions is crude, and those within an ion's own shell, which colour many such crystals, are missing. r²SCAN misplaces the f levels of Eu, so the transitions from or to them are unreliable."]}, "run_times": {"this_property": ["HSE06 single point with band energies (24 atoms, 32 k-points, bands at 4 k-points, spin-polarised): 35 s on 16 vCPUs (AMD EPYC).", "r²SCAN single point with independent-particle optics (24 atoms, 144 k-points, 72-point k-mesh for the optics, 191 bands, k·p interpolation between the k-points, spin-polarised): 48 s on 16 vCPUs (AMD EPYC).", "r²SCAN single point with independent-particle optics (24 atoms, 144 k-points, 1 k-point for the optics, 76 empty bands, spin-polarised): 28 s on 16 vCPUs (AMD EPYC).", "Together these used 30 vCPU-minutes."]}}